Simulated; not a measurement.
{"formula": "Ti3VPt12", "space_group": "P4/mmm", "property": "magnetic ground state among collinear orders", "method": {"name": "r²SCAN", "program": "dft", "known_error": "On metals of V to Ni other than oxides and halides in our tests, it told rightly whether a magnet has a net moment or is an antiferromagnet in 82 of 96, made strong magnets' net moments 14% too large on average, and gave moments to 13 of 22 that have no magnetic order. Its competing phases and elements may have used any of our builds. Put on one zero, their energies agreed within 0.13 meV per atom in nine of ten, but about one magnetic run in fifty ended in another state."}, "notes": ["The moments are spins alone, and a site's is that within a sphere whose radius is about 0.4 of its atom's shortest bond.", "A label such as Ti2 counts that element's sites, in the structure's order.", "The values with spin–orbit coupling rest on a further run, with no atom moved and the spins started along c. All the others leave it out.", "The polarisation is averaged over about 0.1 eV.", "Moments that are too large can reverse the polarisation's sign, as they do in iron.", "In our tests r²SCAN made most magnetic metals' net moments too large, a few by over half. A weak moment can be several times too large, and even a large one may not be real."], "caution": "Some of these results are doubtful; see the notes after them.", "values": {"magnetic_order": "ferromagnetic", "kind_of_order_is_decided_in_this_method": false, "net_moment_μB_per_formula_unit": 1.86, "magnetisation_T": 0.09, "site_moments_μB": {"Ti2": 0.07, "V": 1.83, "Pt2": -0.04, "Pt5": -0.03}, "spin_polarisation_at_fermi_level_percent": 35, "with_spin_orbit": {"sizes_of_spin_moments_μB": {"V": 1.82}, "net_spin_moment_μB_per_formula_unit": 1.87}, "without_it_on_the_same_k_points": {"sizes_of_spin_moments_μB": {"V": 1.83}, "net_spin_moment_μB_per_formula_unit": 1.89}, "list_of_orders": [{"order": "parallel spins", "energy_meV_per_magnetic_atom": 0}, {"order": "spins opposed in none of the V–V pairs at 3.92 Å and all at 15.67 Å", "energy_meV_per_magnetic_atom": 2.6}, {"order": "spins opposed in 1/4 of the V–V pairs at 3.92 Å and none at 15.67 Å", "energy_meV_per_magnetic_atom": 29}, {"order": "spins opposed in all of the V–V pairs at 3.92 Å and none at 15.67 Å", "energy_meV_per_magnetic_atom": 46}]}, "structure": {"cell": {"a": 3.917, "c": 15.672}, "sites": [["Ti", "1a", 0, 0, 0], ["Ti", "2g", 0, 0, 0.2523], ["V", "1b", 0, 0, 0.5], ["Pt", "1c", 0.5, 0.5, 0], ["Pt", "1d", 0.5, 0.5, 0.5], ["Pt", "2h", 0.5, 0.5, 0.2494], ["Pt", "4i", 0, 0.5, 0.1246], ["Pt", "4i", 0, 0.5, 0.3739]], "relaxed_in": "r²SCAN", "starting_structure": "a calculated one from the Alexandria database"}, "ground_state": {"method": "r²SCAN", "program": "dft", "energy_above_hull_meV_per_atom": 0}, "notes_on_the_results": {"notes": ["By their coarse meshes of k-points, the list's energies can be several meV off.", "The magnetic order is undecided, since the lowest states are too close to rank with confidence. One of them has opposed spins and no net moment, and the values are for another.", "This is the lowest state found from eight collinear starts. The list's distances and energies, per V, are from rougher runs with fewer k-points, on the structure relaxed from parallel spins. With the full k-points, and relaxed only where that promised a gain, the best other state lies 0.9 meV per V higher. The list leaves out further states, from +47 up."]}}